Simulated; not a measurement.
{"formula": "Sb2O3", "space_group": "Fd-3m", "property": "relaxed structure and ground state", "method": {"name": "r²SCAN+D4", "program": "dft", "in_general": "The crystal is relaxed with density functional theory in a plane-wave PAW code, using r²SCAN+D4, with spin. That is r²SCAN, a meta-GGA functional, with the D4 correction for dispersion forces. DFT starts from a learned potential's guess (PET-MAD or PET-OMat) where that lies near the starting structure, and from the starting structure too where the guess goes far. A few collinear magnetic orders are tried wherever a moment survives, and the relaxation keeps the starting symmetry unless such an order lowers it. All this is at 0 K, for perfectly ordered crystals, without zero-point energy, spin–orbit coupling or a Hubbard U. D4 adds an attraction between pairs of atoms, whose strength goes by their elements, their numbers of neighbours and their estimated charges, and a term for triples. For many elements the pairs' strength can change abruptly with the number of neighbours, which put steps of up to 40 meV per atom in the energies of their measured crystals as we scaled the cells. Such steps turned up with Be, Na, Mg, K, Ca, Cr, Mn, Fe, Co, Ni, Rb, Sr, Tc, Ru, Pd, In, Sn, Cs, Ba, Eu, Re, Os, Tl and Pb, though seldom with some of them. Smaller ones, of up to about 7 meV per atom, also turned up with some of the other elements, most often Mo and W."}, "values": {"volume_Å3_per_atom": 17.32, "density_g_per_cm3": 5.59, "formation_energy_eV_per_atom": -1.434, "band_gap_eV": 3.54, "least_direct_gap_eV": 3.76, "magnetic_order": "none"}, "structure": {"origin_choice": 2, "cell": {"a": 11.149}, "sites": [["Sb", "32e", 0.2402, 0.2402, 0.2402], ["O", "48f", 0.3115, 0.125, 0.125]], "relaxed_in": "r²SCAN+D4", "starting_structure": "a measured one from the Crystallography Open Database", "before_relaxation": {"space_group": "Fd-3m", "origin_choice": 2, "cell": {"a": 11.152}, "sites": [["Sb", "32e", 0.2397, 0.2397, 0.2397], ["O", "48f", 0.3113, 0.125, 0.125]]}}, "measured": ["Measured at an unlisted temperature: a = 11.152 Å (Svensson, Acta Crystallographica B, 1975; COD 9007609). The relaxed volume is 0.1% smaller. In the measured cell, the relaxed fractional coordinates put every atom within 0.01 Å of its measured place."], "notes_on_the_results": {"notes": ["Relaxed Sb₂O₃: space group Fd-3m, 20 atoms in the primitive cell, 17.32 Å³ per atom, 5.59 g/cm³", "Neighbours: Sb has 3 O at 1.98 Å [SbO₃ trigonal pyramid]. O has 2 Sb at 1.98 Å (133° apart). The shortest Sb–Sb distance is 3.63 Å.", "The strongest bonds, judged by their lengths, form separate Sb₄O₆ groups, and the shortest contact between those is Sb–O at 2.91 Å.", "Formation energy: −1.434 eV per atom, from rhombohedral Sb (space group R-3m) and O₂ molecules.", "Magnetism: no moments survive from a start with parallel spins.", "Band gap (r²SCAN+D4): 3.54 eV, indirect, from a point near k = (0.62, 0.62, 0) to Γ. The least direct gap is 3.76 eV, at a point near k = (0.22, 0, 0). Here k is in the reciprocal axes of the conventional cell."]}, "run_times": {"this_calculation": ["r²SCAN+D4 single point (20 atoms, 3×3×3 k-mesh, spin-polarised): 7 s on 4 vCPUs (AMD EPYC).", "r²SCAN+D4 relaxation (20 atoms, 3×3×3 k-mesh, 7 steps): 9 s on 4 vCPUs (AMD EPYC).", "r²SCAN+D4 relaxation (20 atoms, 5×5×5 k-mesh, 2 steps): 7 s on 16 vCPUs (Intel Xeon).", "r²SCAN+D4 single point with band energies, 3 runs (20 atoms, 3×3×3 k-mesh): from 5 s (bands at 6 k-points) to 7 s (bands at 19 k-points) on 4 vCPUs (AMD EPYC), summing to 19 s.", "Together these used 4.2 vCPU-minutes."]}}